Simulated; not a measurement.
{"formula": "Pb6WO6(BO3)2", "space_group": "Cmcm", "property": "effective masses", "method": {"name": "r²SCAN+rVV10 without spin–orbit coupling or phonons, as the bare bands' conductivity masses, averaged over each edge's carriers at 300 K", "program": "The DFT code and BoltzTraP2 26.3.1", "known_error": "In our tests against HSE06 with spin–orbit coupling, r²SCAN's mean masses were 8% off for the electrons of 12 semiconductors and 13% off for the holes of nine, which were mostly too light."}, "notes": ["A carrier's mass is the harmonic mean over directions.", "The distance to the next band is the least at one k-point, among the states within 0.1 eV of the edge.", "Spin–orbit coupling on its heavy atoms can change the masses markedly.", "Coordinates of k are in the reciprocal axes of the conventional cell.", "The remaining notes are on the crystal's structure and ground state.", "The gap in r²SCAN+rVV10 is typically 20 to 30% too narrow, by our tests.", "With spin–orbit coupling a gap in r²SCAN+rVV10 is usually too narrow, so it needn't be nearer the real one than the gap without."], "caution": "The crystal's structure or ground state is in some doubt; see the notes after the results.", "structure": {"cell": {"a": 18.39, "b": 6.278, "c": 11.723}, "sites": [["Pb", "8g", 0.2075, 0.2013, 0.25], ["Pb", "16h", 0.1042, 0.2618, 0.5915], ["W", "4c", 0, 0.2274, 0.25], ["B", "8e", 0.2467, 0, 0], ["O", "8e", 0.171, 0, 0], ["O", "8f", 0, 0.0656, 0.1254], ["O", "8g", 0.0777, 0.3992, 0.25], ["O", "8g", 0.1455, 0.8747, 0.25], ["O", "16h", 0.2164, 0.443, 0.5972]], "relaxed_in": "r²SCAN+rVV10", "starting_structure": "a calculated one from the Materials Project"}, "values": {"electron_mass_mₑ": 0.72, "electron_masses_by_direction_mₑ": {"along c": 0.59, "along b": 0.79, "along a": 0.86}, "electron_density_of_states_mass_mₑ": 1.2, "effective_density_of_conduction_states_at_300_K_per_cm3": 3.2e+19, "conduction_bottom_at": "near k = (1, 0.28, 0)", "distance_to_the_next_conduction_band_eV": 0.17, "hole_mass_mₑ": 1.0, "hole_masses_by_direction_mₑ": {"along a": 0.64, "along c": 1.1, "along b": 2.5}, "hole_density_of_states_mass_mₑ": 1.2, "effective_density_of_valence_states_at_300_K_per_cm3": 3.2e+19, "valence_top_at": "zone-boundary point k = (1, 0, 0)", "distance_to_the_next_valence_band_eV": 0.4}, "ground_state": {"method": "r²SCAN+rVV10", "program": "dft", "energy_above_hull_meV_per_atom": 2, "magnetic_order": "none"}, "notes_on_the_results": {"notes": ["The remaining notes are on the crystal's structure and ground state.", "The ground state's band edges weren't searched for again with spin–orbit coupling, so its gap with that may be too wide."]}, "run_times": {"this_property": ["r²SCAN+rVV10 single point with band energies, 6 runs (42 atoms, 16 k-points): from 14 s (bands at 14 k-points) to 2.1 min (bands at 244 k-points) on 16 vCPUs, summing to 7.5 min.", "BoltzTraP2, band interpolation and Boltzmann transport (42 atoms, 5 bands, 405 irreducible k-points): 7 s on 4 vCPUs (Intel Xeon).", "Together these used 2.0 vCPU-hours."]}}